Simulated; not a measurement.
{"formula": "ZrTaC2", "space_group": "R-3m", "property": "shifts of the vibrations at Γ with pressure", "method": {"name": "harmonic modes at Γ, from force constants by perturbation theory in r²SCAN, in cells with 2% less and more volume, with the shape and atoms relaxed", "program": "The DFT code, with our own scripts for the modes and their slopes", "known_error": "In our only test on a metal, Sb, the slope was nearly twice the measured one, while in 14 insulators without moments, half of 62 measured slopes, all under 10 cm⁻¹ per GPa, were met within 0.4."}, "notes": ["A Grüneisen parameter is −d ln ν/d ln V, and a slope is that times the frequency over the bulk modulus, both at zero pressure and 0 K.", "In our tests, two codes' Grüneisen parameters differed by up to 0.15 for lines above 170 cm⁻¹, and mostly by up to 0.4 for those from 90 to 150, and none under 90 was compared. For a line near 90 cm⁻¹ that pressure softens fast, they were −5.9 and −4.4.", "In our tests on 20 non-magnetic metals in r²SCAN, 1.5 times the k-points along each axis changed the highest line's Grüneisen parameter by 3% or less in 18, and by 10 and 14% in the other two.", "The k-points can move a metal's low modes far: in our tests a denser mesh raised one by half in one metal, and made a large imaginary one real in another.", "The values leave out spin–orbit coupling."], "caution": "Some of these results are doubtful; see the notes after them.", "values": {"highest_mode_slope_cm-1_per_GPa": 3.0, "highest_mode_gruneisen_parameter": 1.23, "least_gruneisen_parameter_of_modes_from_50_cm-1": 1.23, "modes": [{"frequency_cm-1": 143, "symmetry": "Eu", "allowed_in": "infrared", "gruneisen_parameter": 2.8, "slope_cm-1_per_GPa": 1.4, "kinetic_energy_and_motion": "Zr 62%, Ta 37%"}, {"frequency_cm-1": 274, "symmetry": "A2u", "allowed_in": "infrared", "gruneisen_parameter": 1.49, "slope_cm-1_per_GPa": 1.4, "kinetic_energy_and_motion": "Zr 64%, Ta 35%"}, {"frequency_cm-1": 520, "symmetry": "Eu", "allowed_in": "infrared", "gruneisen_parameter": 1.9, "slope_cm-1_per_GPa": 3.5, "kinetic_energy_and_motion": "C 90%; stretches Zr–C and Ta–C"}, {"frequency_cm-1": 531, "symmetry": "A2u", "allowed_in": "infrared", "gruneisen_parameter": 1.84, "slope_cm-1_per_GPa": 3.4, "kinetic_energy_and_motion": "C 92%; stretches Zr–C and Ta–C"}, {"frequency_cm-1": 584, "symmetry": "Eg", "allowed_in": "Raman", "gruneisen_parameter": 1.48, "slope_cm-1_per_GPa": 3.1, "kinetic_energy_and_motion": "C 100%; stretches Ta–C and Zr–C"}, {"frequency_cm-1": 697, "symmetry": "A1g", "allowed_in": "Raman", "gruneisen_parameter": 1.23, "slope_cm-1_per_GPa": 3.0, "kinetic_energy_and_motion": "C 100%; stretches Zr–C and Ta–C"}], "bulk_modulus_GPa": 283, "percent_change_of_axes_for_1_percent_of_volume": {"a": 0.34, "c": 0.33}}, "structure": {"cell": {"a": 3.23, "c": 15.917}, "sites": [["Zr", "3a", 0, 0, 0], ["Ta", "3b", 0, 0, 0.5], ["C", "6c", 0, 0, 0.2452]], "relaxed_in": "r²SCAN", "starting_structure": "a calculated one from the Materials Project"}, "ground_state": {"method": "r²SCAN", "program": "dft", "energy_above_hull_meV_per_atom": 0, "magnetic_order": "none"}, "notes_on_the_results": {"notes": ["If it's really a metal, free electrons largely hide the infrared lines.", "A separate calculation of its harmonic spectrum, by frozen waves, found no imaginary mode at its own wavevectors."]}, "run_times": {"this_property": ["r²SCAN relaxation in a fixed cell, 3 runs (4 atoms, 5,324 k-points): from 14 s (1 step) to 85 s (3 steps) on 4 vCPUs, summing to 2.0 min.", "r²SCAN relaxation in a fixed cell, 2 runs (4 atoms, 5,324 k-points, 1 step): 5 to 7 s each on 16 vCPUs (AMD EPYC).", "r²SCAN DFPT Γ-point phonons with their ground state, 3 runs (4 atoms, 4,000 k-points): 5.0 to 6.8 min each on 16 vCPUs (AMD EPYC), summing to 17 min.", "Together these used 4.8 vCPU-hours."]}}